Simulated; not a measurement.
{"formula": "BaB4O6F2", "space_group": "Cc", "property": "band gap", "method": {"name": "HSE06, without phonons or spin–orbit coupling, but for the values that name the coupling", "program": "dft"}, "notes": ["Coordinates of k are in the reciprocal axes of the conventional cell."], "caution": "The crystal's structure or ground state is in some doubt; see the notes after the results.", "structure": {"cell": {"a": 6.618, "b": 11.515, "c": 10.223, "beta": 98.55}, "sites": [["Ba", "4a", 0, 0.1942, 0], ["B", "4a", 0.0179, 0.4772, 0.5746], ["B", "4a", 0.0717, 0.265, 0.6437], ["B", "4a", 0.1705, 0.0656, 0.5904], ["B", "4a", 0.3251, 0.3953, 0.1388], ["O", "4a", -0.0206, -0.0259, 0.0989], ["O", "4a", 0.116, 0.3734, 0.5812], ["O", "4a", 0.1188, 0.4204, 0.0747], ["O", "4a", 0.2222, 0.179, 0.6064], ["O", "4a", 0.305, 0.0206, 0.0624], ["O", "4a", 0.3669, 0.2756, 0.1137], ["F", "4a", 0.1239, 0.2812, 0.7858], ["F", "4a", 0.3302, 0.4136, 0.2806]], "relaxed_in": "r²SCAN", "starting_structure": "a calculated one from the Open Quantum Materials Database"}, "values": {"band_gap_eV": 6.97, "gap_type": "indirect", "valence_top_at": "zone-boundary point k = (0.5, 0.5, −0.5)", "conduction_bottom_at": "Γ", "least_direct_gap_eV": 7.06, "least_direct_gap_at": "Γ", "band_gap_with_spin_orbit_eV": 6.97}, "ground_state": {"method": "r²SCAN", "program": "dft", "energy_above_hull_meV_per_atom": 27, "band_gap_eV": 5.89, "magnetic_order": "none"}, "notes_on_the_results": {"notes": ["Spin–orbit coupling doesn't change the gap in r²SCAN on this structure, and so is taken not to change HSE06's.", "The remaining notes are on the crystal's structure and ground state.", "The crystal's relaxation moved far from the starting structure.", "The crystal lies 27 meV per atom above another structure of this formula, one from OQMD in space group P2_1/c."], "on_the_method": {"known_error": "In our tests on 19 crystals other than halides to which it gave over 6 eV, HSE06 missed the measured gap, mostly an edge of absorption, by 0.65 eV on average, and was usually too narrow."}}, "run_times": {"this_property": ["HSE06 single point with band energies (26 atoms, 18 k-points, bands at 4 k-points): 31 s on 16 vCPUs (AMD EPYC).", "r²SCAN+SOC single point with band energies (26 atoms, 24 k-points, with a search for the band edges over many further k-points): 1.9 min on 16 vCPUs (AMD EPYC).", "Together these used 38 vCPU-minutes.", "Of these, the runs added for a study of the band edges with spin–orbit coupling (methods run: r²SCAN+SOC) used 30 vCPU-minutes.", "A calculation may also rest on runs that weren't added for it."]}}